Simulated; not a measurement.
{"formula": "NdHO", "space_group": "P4/nmm", "property": "surface energy and band edges", "of": {"face": "(1 0 0)", "terminations": ["HO, with 2 Nd at 0.14 Å beneath it as cut", "Nd2H2O2, with HO at 1.83 Å beneath it as cut"]}, "method": {"name": "r²SCAN on a slab, with HSE06 for the band edges that are marked so", "program": "our DFT code", "known_error": "In our tests on ten faces, ionisation energies were on average 0.4 eV off in HSE06 and 0.8 in r²SCAN, and up to 1.1 and 1.7 too low (MgO), and seven faces' affinities 0.3 and 0.4 eV off on average, and up to 0.9 and 1.2; the surface energy is untested."}, "notes": ["The cut breaks 9.1 Nd–H (2.43 to 2.54 Å) and 9.1 Nd–O (2.34 to 2.40 Å) bonds per nm², for the two new faces together.", "The slab's two sides differ, so its energy and stress are their means, and any pair of numbers is in the order of the terminations.", "The band edges leave out the 4f levels of Nd, which may really lie in the gap and set the ionisation energy or the affinity.", "The slab is bare and stoichiometric. A learned potential (PET-OMat) chose its cut and starting positions, from which r²SCAN relaxed it, with its middle held. A reconstruction may have been missed.", "The remaining notes are on the crystal's structure and ground state.", "A real form can lie above another if it is made at high pressure or temperature. DFT can also misrank two forms, as r²SCAN puts rutile above anatase, and hcp Co above bcc.", "Nd is calculated as trivalent, with its 4f electrons held in the core, so their moment and levels are left out. Its PAW file is pslibrary's, regenerated with an added f projector that was set by agreement with VASP.", "The gap in r²SCAN is usually too narrow, but the 4f levels that are left out, above all Pr's and Tb's, can really lie inside a wide gap, and make the real one narrower still."], "caution": "The crystal's structure or ground state is in some doubt; see the notes after the results.", "structure": {"origin_choice": 2, "cell": {"a": 7.894, "c": 5.575}, "sites": [["Nd", "2a", 0.75, 0.25, 0], ["Nd", "2c", 0.25, 0.25, 0.0538], ["Nd", "4e", 0, 0, 0.5], ["O", "8i", 0.25, 0.5147, 0.2561], ["H", "8i", 0.25, 0.0206, 0.7529]], "relaxed_in": "r²SCAN", "starting_structure": "a calculated one from the Materials Project", "slab": {"atoms": 72, "thickness_A": 23.7, "surface_cell": {"a": 5.57, "b": 7.89, "gamma": 90.0}}}, "values": {"mean_surface_energy_J_per_m2": 1.04, "ionisation_energy_eV": [4.31, 4.1], "electron_affinity_eV": [1.95, 1.74], "ionisation_energy_hse06_eV": [4.67, 4.46], "electron_affinity_hse06_eV": [1.67, 1.46], "mean_tensile_surface_stress_averaged_over_directions_N_per_m": 0.2, "outer_atoms_move_out_from_slab_middle_A": [{"H": 0.17, "O": -0.13}, {"Nd": -0.17, "O": -0.11, "H": 0.07}]}, "ground_state": {"method": "r²SCAN", "program": "our DFT code", "energy_above_hull_meV_per_atom": 25, "magnetic_order_without_4f_moments": "none"}, "notes_on_the_results": {"notes": ["The remaining notes are on the crystal's structure and ground state.", "The crystal lies 25 meV per atom above another structure of this formula, one from our own calculations in space group P-62m."]}, "run_times": {"this_property": ["The learned potential PET-OMat, first guess at the structure, which DFT may not use (24 atoms): 7 s on 4 vCPUs (Intel Xeon).", "The learned potential PET-OMat, screening and relaxations of candidate slabs, 3 runs (at most 128 atoms): from 75 s (1 face) to 6.0 min (12 faces) on 16 vCPUs, summing to 9.6 min.", "Our DFT code, r²SCAN relaxation in a fixed cell, 6 runs (cell with vacuum): from 22 s (48 atoms, 9 k-points, 6 steps) to 1.8 min (144 atoms, 6 k-points, 4 steps) on 16 vCPUs (AMD EPYC), summing to 5.1 min.", "Our DFT code, r²SCAN single point, 10 runs (cell with vacuum): from 16 s (72 atoms, 4 k-points) to 78 s (120 atoms, 9 k-points) on 16 vCPUs (AMD EPYC), summing to 6.2 min.", "Our DFT code, r²SCAN single point, 4 runs: from 15 s (24 atoms, 48 k-points) to 42 s (48 atoms, 6 k-points, cell with vacuum) on 4 vCPUs (AMD EPYC), summing to 93 s.", "Our DFT code, r²SCAN single point with band energies, 3 runs (cell with vacuum): from 59 s (72 atoms, 12 k-points, bands at 22 k-points) to 2.8 min (144 atoms, 6 k-points, bands at 14 k-points) on 16 vCPUs (AMD EPYC), summing to 5.5 min.", "Our DFT code, r²SCAN single point with band energies (24 atoms, 36 k-points, bands at 1 k-point): 10 s on 4 vCPUs (AMD EPYC).", "Our DFT code, HSE06 single point with band energies (24 atoms, 36 k-points, bands at 1 k-point): 94 s on 16 vCPUs (AMD EPYC).", "Our DFT code, HSE06 single point (96 atoms, 2 k-points, cell with vacuum): 13 min on 32 vCPUs (AMD EPYC).", "Our DFT code, HSE06 single point, 2 runs (cell with vacuum): 12 min (48 atoms, 6 k-points) and 29 min (72 atoms, 4 k-points) on 16 vCPUs (AMD EPYC).", "Together these used 26 vCPU-hours.", "These runs were for 3 cuts of its faces together."]}}